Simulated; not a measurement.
{"formula": "Cs2RbPaO4", "space_group": "P2/m", "property": "refractive index and optical absorption", "method": {"name": "r²SCAN by independent particles, moved to HSE06's gap, without excitons, local fields, phonons or spin–orbit coupling", "program": "dft", "known_error": "In our tests on 54 crystals with direct gaps over 1.2 eV, it missed the refractive index measured below the gap by 3% on average, while Abbe numbers were about a quarter too high, and absorption near the edge was often only half the measured."}, "notes": ["If p, d or f levels of Pa form a band edge, spin–orbit coupling mixes them, which can brighten a weak or forbidden transition, though not one that parity forbids, and can shrink the spread between polarisations. r²SCAN misplaces the f levels of Pa, so the transitions from or to them are unreliable.", "The onsets share the error of HSE06's gap. In our three tests on gaps that end in an empty f level, HSE06 without spin–orbit coupling lay 0 to 1.1 eV above the measured optical gap.", "The remaining notes are on the crystal's structure and ground state.", "Few compounds of Pa have been made, so a missing competing phase is likelier than usual.", "Where empty 5f levels set the gap, that in r²SCAN can be far narrower than a hybrid functional's, and we haven't tested it against measurement.", "With spin–orbit coupling a gap in r²SCAN is usually too narrow, so it needn't be nearer the real one than the gap without."], "caution": "Some of these results are doubtful; see the notes after them.", "values": {"refractive_index_at_long_wavelengths": 1.84, "electronic_permittivity": 3.38, "refractive_index_at_589_nm": 1.87, "refractive_index_at_589_nm_by_polarisation": {"at 53° from a": 1.82, "along b": 1.88, "at 30° from c": 1.92}, "birefringence_at_long_wavelengths": 0.087, "birefringence_at_589_nm": 0.093, "abbe_number": 34, "onset_of_direct_absorption_at_1_per_μm_eV": 4.28, "onset_above_band_gap_eV": 0.77, "onset_of_direct_absorption_at_10_per_μm_eV": 5.32, "direct_absorption_at_589_nm_per_μm": 0, "efficiency_of_an_ideal_solar_cell_0.5_μm_thick_by_direct_absorption_percent": 0.3}, "structure": {"cell": {"a": 7.02, "b": 3.703, "c": 7.319, "beta": 112.69}, "sites": [["Cs", "1a", 0, 0, 0], ["Cs", "1e", 0.5, 0.5, 0], ["Rb", "1f", 0, 0.5, 0.5], ["Pa", "1g", 0.5, 0, 0.5], ["O", "2m", 0.3233, 0, 0.6634], ["O", "2n", 0.3147, 0.5, 0.3199]], "relaxed_in": "r²SCAN", "starting_structure": "a calculated one from the Alexandria database"}, "ground_state": {"method": "r²SCAN", "program": "dft", "energy_above_hull_meV_per_atom": 7, "magnetic_order": "none"}, "notes_on_the_results": {"notes": ["Every transition is moved up by 0.90 eV, which makes the least direct gap 3.51 eV, as in HSE06. That is also its band gap.", "The transition across r²SCAN's least direct gap, at Γ, is weak: its Kane energy 2|p|²/m is 0.13 eV, as a mean over polarisations. The first transition at that point whose mean Kane energy is 1 eV or more lies 2.95 eV higher.", "Direct absorption that is under 1 per μm, but can still matter in a thick piece, begins at the least direct gap of 3.51 eV.", "Some polarisation reaches 1 per μm at 3.79 eV, and at 4.44 eV all of them do, a spread of 0.65 eV. The first polarisation lies at 21° from c and the last along b, 90° apart.", "Up to 11 eV, the mean ε₂, smoothed by 0.1 eV, has peaks of 2.5 at 6.8 eV, 3.2 at 8.0 eV and 3.1 at 10.1 eV.", "Spin–orbit coupling, which is left out, narrows the least direct gap by 0.14 eV, and may move the onsets by as much."]}, "run_times": {"this_property": ["HSE06 single point with band energies (8 atoms, 54 k-points, bands at 5 k-points): 93 s on 16 vCPUs (Intel Xeon).", "r²SCAN single point with independent-particle optics (8 atoms, 100 k-points, 50-point k-mesh for the optics, 78 bands, k·p interpolation between the k-points): 29 s on 4 vCPUs (Intel Xeon).", "r²SCAN single point with independent-particle optics (8 atoms, 100 k-points, 1 k-point for the optics, 28 empty bands): 15 s on 4 vCPUs (Intel Xeon).", "Together these used 28 vCPU-minutes."]}}